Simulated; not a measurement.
{"formula": "ZrSe3", "space_group": "P2_1/m", "property": "relaxed structure and ground state", "method": {"name": "LAK", "program": "VASP 6.6.1", "in_general": "The crystal is relaxed with density functional theory in VASP, a plane-wave PAW code, using LAK, a meta-GGA functional, with spin. DFT starts from a learned potential's guess (PET-MAD or PET-OMat) where that lies near the starting structure, and from the starting structure too where the guess goes far. A few collinear magnetic orders are tried wherever a moment survives, and the relaxation keeps the starting symmetry unless such an order lowers it. All this is at 0 K, for perfectly ordered crystals, without zero-point energy, spin–orbit coupling, a Hubbard U or long-range dispersion forces. VASP gives the energies, forces and stresses, and our own optimiser moves the atoms and the cell, with the stress corrected for the finite cutoff."}, "values": {"volume_Å3_per_atom": 26.02, "density_g_per_cm3": 5.23, "formation_energy_eV_per_atom": -1.166, "band_gap_eV": 1.11, "least_direct_gap_eV": 1.21, "magnetic_order": "none"}, "structure": {"cell": {"a": 5.59, "b": 3.828, "c": 9.816, "beta": 97.61}, "sites": [["Zr", "2e", 0.2143, 0.25, 0.3465], ["Se", "2e", 0.0364, 0.25, 0.8219], ["Se", "2e", 0.6177, 0.25, 0.8247], ["Se", "2e", 0.7377, 0.25, 0.4486]], "relaxed_in": "LAK", "starting_structure": "a measured one from the Crystallography Open Database", "before_relaxation": {"space_group": "P2_1/m", "cell": {"a": 5.41, "b": 3.77, "c": 9.45, "beta": 97.5}, "sites": [["Zr", "2e", 0.215, 0.25, 0.343], ["Se", "2e", 0.045, 0.25, 0.825], ["Se", "2e", 0.612, 0.25, 0.831], ["Se", "2e", 0.736, 0.25, 0.447]]}}, "measured": ["Measured at an unlisted temperature: a = 5.410 Å, b = 3.770 Å, c = 9.450 Å and β = 97.50° (Naturwissenschaften 45, 416, 1958; COD 1538873). The relaxed volume is 8.9% larger. In the measured cell, the relaxed fractional coordinates put every atom within 0.08 Å of its measured place."], "notes_on_the_results": {"notes": ["Relaxed ZrSe₃: space group P2_1/m, 8 atoms in the primitive cell, 26.02 Å³ per atom, 5.23 g/cm³", "Neighbours: Zr has 8 Se at 2.76 to 2.97 Å. Se1 has 1 Se at 2.34 Å and 2 Zr at 2.78 Å. Se2 has 1 Se at 2.34 Å and 2 Zr at 2.79 Å. Se3 has 4 Zr (2 at 2.76, 1 at 2.96 and 1 at 2.97 Å). The shortest Zr–Zr distance is 3.83 Å.", "The strongest bonds, judged by their lengths, form layers, and the shortest contact between those is Se–Se at 4.05 Å.", "Formation energy: −1.166 eV per atom, from hcp Zr (space group P6_3/mmc) and trigonal Se (space group P3_121).", "Magnetism: no moments survive from a start with parallel spins.", "Band gap (LAK): 1.11 eV, indirect, from Γ to the zone-boundary point k = (0.5, 0, 0). The least direct gap is 1.21 eV, at the zone-boundary point k = (0, 0, 0.5). Here k is in the reciprocal axes of the conventional cell."]}, "run_times": {"this_calculation": ["VASP, LAK single point (8 atoms, 24 k-points, spin-polarised, light settings): 1.8 min on 4 vCPUs (AMD EPYC).", "The learned potential PET-OMat, finite-difference Hessian to precondition DFT's relaxation, 2 runs (8 atoms): 11 to 13 s each on 4 vCPUs (AMD EPYC).", "VASP, LAK relaxation (8 atoms, 24 k-points, 6 steps): 5.5 min on 4 vCPUs (AMD EPYC).", "VASP, LAK relaxation (8 atoms, 120 k-points, 3 steps): 3.2 min on 16 vCPUs (AMD EPYC).", "VASP, LAK single point with band energies (8 atoms, 48 k-points, bands at 135 k-points): 4.3 min on 4 vCPUs (AMD EPYC).", "Together these used 98 vCPU-minutes."]}}